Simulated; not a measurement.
{"formula": "LuCuO2", "space_group": "P6_3/mmc", "property": "quasiparticle band gap", "method": {"name": "G₀W₀ from r²SCAN with our DFT code's correction for the incomplete basis and the self-energy's off-diagonal terms, without phonons or spin–orbit coupling, but for the values that name the coupling", "program": "Our DFT code, with the basis correction and the off-diagonal terms from", "known_error": "In our tests on 40 compounds of Cu, G₀W₀ from r²SCAN with the basis correction and the self-energy's diagonal alone missed 26 measured band gaps by 0.3 eV on average (by 14% in the median) and by 0.8 at worst, and was too wide in 6 and too narrow in 20. It lay from 0.19 eV below to 0.78 eV above the 14 measured optical gaps, which excitons can lower, and differed from them by 7% in the median. Spin–orbit coupling was included in those tests. This record also has the off-diagonal terms, which usually narrow the gaps of Lu's oxides. With them, we have no test against measurement on like compounds."}, "notes": ["For the gap with spin–orbit coupling, each band edge is moved as the coupling moves it in r²SCAN.", "r²SCAN puts lutetium's filled 4f level too high, so the change that the coupling makes there may be far too large.", "Excitons absorb light below this gap: by some tens of meV in a covalent semiconductor, by up to several tenths of an eV in an oxide, and by 1 to 4 eV where molecular ions or separate groups, such as NO₂⁻ or VO₄³⁻, hold them.", "The remaining notes are on the crystal's structure and ground state.", "r²SCAN binds monovalent Cu in oxides too weakly against divalent Cu and the metal, by about 0.1 eV for each Cu atom in our test against measurement. So it makes Cu₂O unstable against CuO and Cu, though the real one is stable."], "values": {"band_gap_eV": 4.05, "gap_type": "indirect", "valence_top_at": "H", "conduction_bottom_at": "Γ", "least_direct_gap_eV": 4.31, "least_direct_gap_at": "M", "numerical_error_eV": 0.25, "quasiparticle_weight_at_valence_top": 0.69, "quasiparticle_weight_at_conduction_bottom": 0.76, "gap_between_the_same_states_in_r²SCAN_eV": 2.76, "gap_between_the_same_states_with_bare_exchange_eV": 12.0, "band_gap_with_spin_orbit_eV": 4.02, "least_direct_gap_with_spin_orbit_eV": 4.27}, "structure": {"cell": {"a": 3.427, "c": 11.379}, "sites": [["Lu", "2a", 0, 0, 0], ["Cu", "2c", "1/3", "2/3", 0.25], ["O", "4f", "1/3", "2/3", 0.0905]], "relaxed_in": "r²SCAN", "starting_structure": "a calculated one from the Alexandria database"}, "ground_state": {"method": "r²SCAN", "program": "our DFT code", "energy_above_hull_meV_per_atom": 31, "band_gap_eV": 2.76, "magnetic_order": "none"}, "notes_on_the_results": {"notes": ["On 98 k-points, with the screening and the empty bands cut off at 100 eV, G₀W₀'s gap is an unconverged 3.90 eV between the two states that form the edges with the basis correction, but before the bands mix. Extrapolating the mesh, from 54 and 98 points, changes that by 0.00 eV. Our DFT code's own correction for the incomplete basis, taken from two further runs on that finer mesh, one without it and one with it and with the program's own choice of bands and screening cutoff, changes it by +0.12 eV. The self-energy's off-diagonal terms, which let the bands mix, are from one more run on that mesh, and change the gap by +0.03 eV. An edge lies between the mesh's points, where the correction is interpolated. The numerical error is about ±0.25 eV, mostly from the basis. The basis's share of that error isn't measured for this crystal, but is taken as 40% of the correction, and at least 0.25 eV. That of the mixing isn't estimated, and is left out.", "Where r²SCAN mixes Lu's filled 4f levels into the valence top, the off-diagonal terms can undo part of that and raise the top, though no second code has checked by how much.", "The weights Z, the gaps between the same states and any remark on the bands' order are for the states before they mix.", "The compact d and f levels of Cu and Lu converge very slowly with the basis in GW, so where they form a band edge, the gap rests on our DFT code's correction for that basis, and may be off by a few tenths of an eV. Its accuracy isn't established for Lu, where the error may be larger.", "The quasiparticle equation is linearised, but for the off-diagonal terms' effect, which is the difference between its roots with and without them. The weights Z are from the runs without the basis correction.", "Our DFT code gives the quasiparticle levels and their correction for the basis, and our own scripts extrapolate them in k-points and interpolate them onto a denser mesh of k-points.", "The remaining notes are on the crystal's structure and ground state.", "An estimate puts this formula's other structure higher. It rests on a stored DFT result in VASP's r²SCAN, shifted by a fit to the scale of our DFT code's r²SCAN. Only the shift depends on a structure that a learned potential relaxed."]}, "run_times": {"this_property": ["Our DFT code, G₀W₀@r²SCAN quasiparticle energies with their ground state (8 atoms, 54 k-points, 319 bands, 100 eV screening cutoff): 52 s on 4 vCPUs (AMD EPYC).", "Our DFT code, G₀W₀@r²SCAN quasiparticle energies with their ground state (8 atoms, 98 k-points, 319 bands, 100 eV screening cutoff): 27 s on 16 vCPUs (AMD EPYC).", "Our DFT code, r²SCAN single point with band energies (8 atoms, 98 k-points, bands at 24 k-points): 8 s on 4 vCPUs (AMD EPYC).", "Our DFT code, G₀W₀@r²SCAN quasiparticle energies without the basis correction, with their ground state (8 atoms, 98 k-points, 319 bands, 100 eV screening cutoff): 75 s on 4 vCPUs (Intel Xeon).", "Our DFT code, G₀W₀@r²SCAN quasiparticle energies with the basis correction, with their ground state (8 atoms, 98 k-points, 249 bands, 100 eV screening cutoff): 72 s on 4 vCPUs (Intel Xeon).", "Our DFT code, G₀W₀@r²SCAN quasiparticle energies with the basis correction and off-diagonal terms, with their ground state (8 atoms, 98 k-points, 249 bands, 100 eV screening cutoff): 3.9 min on 4 vCPUs (Intel Xeon).", "Our DFT code, r²SCAN+SOC single point with band energies (8 atoms, 98 k-points, with a search for the band edges over many further k-points): 7 s on 16 vCPUs (AMD EPYC).", "Together these used 38 vCPU-minutes."]}}